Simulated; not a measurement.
{"material": "RuAl(110) on N-ended TaN(0001) (tungsten carbide structure)", "family": "metal films on ceramics with which they would react", "design": {"metal": "RuAl(110)", "substrate": "theta-TaN(0001):N"}, "interface": "RuAl(110) on N-ended TaN(0001) (tungsten carbide structure)", "metal_structure": "caesium chloride", "model": "A clean film on a clean face, at 0 K. It is strained to a common cell with at least six of its atoms to a layer, and never to a smaller one or a multiple of that, even where the two lattices match, so it usually meets the face at many different sites. The work of adhesion is the work to part them, or twice the metal's surface energy if that is less. The contact angle follows from it by the Young–Dupré equation.", "method": "r²SCAN+rVV10 with PAW at 450 eV, in the DFT code. The learned potential PET-MAD searched for the face's reconstruction and the film's placing, and DFT relaxed the lowest that it found, with the ceramic's lower half held and the film's outer layers rigid. There is no dipole correction. Each material's crystal and surface energy, and an insulator's band edges, were calculated once beforehand, and aren't among this design's timed runs.", "check_against_measurements": {"summary": "This method failed its check. On 45 pairs that would react, changes in the work of adhesion were 1.3 J/m² from those of liquid drops, mostly read at second hand, where 0.45 was allowed and predicting none gives 0.94. Under half of the large changes had the right sign. The drops' works were divided by 0.78, for temperature. A real drop lies on the products of its reaction, while this film lies on the unreacted crystal. The angle was not scored, and the height and any barrier are unchecked.", "properties": {}}, "warnings": ["This face's ending names its highest atoms, or an ionic crystal's highest cation, which needn't make up its whole outer plane.", "The film is perfectly ordered, and none of its elements is let gather at a face. Its contact angle is only formal."], "work_of_adhesion_J_per_m2": 3.93, "work_to_part_J_per_m2": 3.93, "work_to_part_before_sides_relax_J_per_m2": 5.37, "work_to_part_by_PET_MAD_J_per_m2": 3.23, "given_back_as_sides_relax_J_per_m2": {"film": 0.13, "ceramic": 1.31}, "contact_angle_degrees": 63, "metal_surface_energy_J_per_m2": 2.7, "ceramic_surface_energy_mean_of_both_faces_J_per_m2": 4.51, "first_layer_above_highest_ceramic_atom_angstrom": 1.57, "first_layer_to_nearest_ceramic_atom": {"Al–Ta": {"least_angstrom": 2.9, "mean_angstrom": 3.16, "film_atoms": 6, "film_atoms_near_the_least": 4, "near_means_within_angstrom": 0.35}, "Al–N": {"least_angstrom": 1.89, "mean_angstrom": 1.96, "film_atoms": 6, "film_atoms_near_the_least": 6, "near_means_within_angstrom": 0.35}, "Ru–Ta": {"least_angstrom": 2.81, "mean_angstrom": 3.09, "film_atoms": 6, "film_atoms_near_the_least": 4, "near_means_within_angstrom": 0.35}, "Ru–N": {"least_angstrom": 1.89, "mean_angstrom": 2.03, "film_atoms": 6, "film_atoms_near_the_least": 6, "near_means_within_angstrom": 0.35}}, "in_the_top_angstrom_of_a_cell_of_the_bare_face": "1 N", "area_angstrom2": 74.3, "film_principal_strains": [0.0044, -0.0159], "angle_as_laid_between_film_shortest_in_plane_bond_and_face_shortest_repeat_degrees": 19.1, "k_mesh": [5, 2, 1], "crystals": ["TaN is indexed in P-6m2, with a = 2.930 Å, c = 2.880 Å, as DFT relaxed it. It started from the Crystallography Open Database's entry 1538016, which PET-MAD relaxed first.", "RuAl is indexed in Pm-3m, with a = 2.977 Å, as DFT relaxed it. It started from the Crystallography Open Database's entry 1527371, which PET-MAD relaxed first."], "structure_relaxed_by_PET_MAD": {"cell_angstrom": [[-4.395, 2.537, 0.0], [-7.325, -12.686, 0.0], [0.0, 0.0, 26.035]], "elements": ["Ta", "Ta", "Ta", "Ta", "Ta", "Ta", "Ta", "Ta", "Ta", "Ta", "N", "N", "N", "N", "N", "N", "N", "N", "N", "N", "Ta", "Ta", "Ta", "Ta", "Ta", "Ta", "Ta", "Ta", "Ta", "Ta", "N", "N", "N", "N", "N", "N", "N", "N", "N", "N", "Ta", "Ta", "Ta", "Ta", "Ta", "Ta", "Ta", "Ta", "Ta", "Ta", "N", "N", "N", "N", "N", "N", "N", "N", "N", "N", "Al", "Al", "Al", "Al", "Al", "Al", "Ru", "Ru", "Ru", "Ru", "Ru", "Ru", "Al", "Al", "Al", "Al", "Al", "Al", "Ru", "Ru", "Ru", "Ru", "Ru", "Ru", "Al", "Al", "Al", "Al", "Al", "Al", "Ru", "Ru", "Ru", "Ru", "Ru", "Ru", "Al", "Al", "Al", "Al", "Al", "Al", "Ru", "Ru", "Ru", "Ru", "Ru", "Ru"], "positions_angstrom": [[-10.25, -7.615, 5.5], [-8.785, -10.152, 5.5], [-8.785, -5.078, 5.5], [-7.32, -7.615, 5.5], [-7.32, -2.54, 5.5], [-5.855, -5.078, 5.5], [-5.855, -0.003, 5.5], [-4.39, -2.54, 5.5], [-4.39, 2.534, 5.5], [-2.925, -0.003, 5.5], [-8.79, -8.457, 6.962], [-7.325, -10.994, 6.962], [-7.325, -5.92, 6.962], [-5.86, -8.457, 6.962], [-5.86, -3.382, 6.962], [-4.395, -5.92, 6.962], [-4.395, -0.845, 6.962], [-2.93, -3.382, 6.962], [-10.255, -10.994, 6.962], [-1.465, -0.845, 6.962], [-5.86, -10.149, 8.377], [-8.79, -10.149, 8.377], [-4.395, -7.612, 8.377], [-7.325, -7.612, 8.377], [-2.93, -5.075, 8.377], [-5.86, -5.075, 8.377], [-1.465, -2.537, 8.377], [-4.395, -2.537, 8.377], [0.0, 0.0, 8.377], [-2.93, -0.0, 8.377], [-8.785, -8.464, 9.773], [-7.32, -11.003, 9.8], [-7.321, -5.914, 9.796], [-5.864, -8.452, 9.785], [-5.867, -3.379, 9.809], [-4.402, -5.915, 9.796], [-4.402, -0.849, 9.777], [-2.938, -3.378, 9.796], [-2.922, 1.704, 9.798], [-1.455, -0.85, 9.768], [-10.252, -7.609, 11.266], [-8.765, -10.166, 11.319], [-8.799, -5.073, 11.259], [-7.328, -7.596, 11.28], [-7.342, -2.535, 11.28], [-5.868, -5.062, 11.309], [-5.858, 0.003, 11.277], [-4.411, -2.53, 11.297], [-11.71, -10.162, 11.284], [-2.924, 0.012, 11.23], [-8.798, -8.44, 12.436], [-7.244, -11.024, 12.546], [-7.352, -5.887, 12.551], [-5.868, -8.442, 12.541], [-5.907, -3.328, 12.637], [-4.398, -5.952, 12.551], [-4.308, -0.803, 12.492], [-2.944, -3.396, 12.512], [-2.909, 1.642, 12.664], [-1.531, -0.83, 12.444], [-2.745, -2.882, 14.319], [-3.084, 0.091, 14.137], [-6.948, -3.341, 14.298], [-6.475, -9.248, 14.226], [-6.681, -6.274, 14.299], [-10.667, -9.603, 14.145], [-4.968, -1.698, 14.161], [-0.873, -1.143, 14.271], [-4.708, -4.557, 14.064], [-8.668, -7.994, 14.337], [-4.482, -7.579, 14.042], [-8.485, -10.877, 14.218], [-4.85, -3.099, 16.363], [-5.118, -0.169, 16.339], [-4.616, -6.065, 16.292], [-8.534, -9.47, 16.355], [-8.768, -6.441, 16.378], [-8.303, -12.373, 16.333], [-2.913, -1.386, 16.299], [-10.512, -11.128, 16.298], [-2.676, -4.389, 16.295], [-6.567, -7.749, 16.288], [-6.804, -4.791, 16.285], [-6.333, -10.714, 16.291], [-2.794, -2.888, 18.43], [-3.039, 0.073, 18.43], [-6.945, -3.31, 18.43], [-6.457, -9.231, 18.43], [-6.701, -6.271, 18.43], [-10.607, -9.654, 18.43], [-4.992, -1.619, 18.43], [-0.841, -1.196, 18.43], [-4.748, -4.579, 18.43], [-8.654, -7.962, 18.43], [-4.504, -7.539, 18.43], [-8.41, -10.922, 18.43], [-4.87, -3.099, 20.535], [-5.114, -0.139, 20.535], [-4.626, -6.059, 20.535], [-8.532, -9.442, 20.535], [-8.776, -6.482, 20.535], [-8.288, -12.402, 20.535], [-2.916, -1.407, 20.535], [-10.485, -11.134, 20.535], [-2.672, -4.368, 20.535], [-6.579, -7.751, 20.535], [-6.823, -4.79, 20.535], [-6.335, -10.711, 20.535]]}, "structure_relaxed_by_DFT": {"cell_angstrom": [[-4.395, 2.537, 0.0], [-7.325, -12.686, 0.0], [0.0, 0.0, 26.035]], "elements": ["Ta", "Ta", "Ta", "Ta", "Ta", "Ta", "Ta", "Ta", "Ta", "Ta", "N", "N", "N", "N", "N", "N", "N", "N", "N", "N", "Ta", "Ta", "Ta", "Ta", "Ta", "Ta", "Ta", "Ta", "Ta", "Ta", "N", "N", "N", "N", "N", "N", "N", "N", "N", "N", "Ta", "Ta", "Ta", "Ta", "Ta", "Ta", "Ta", "Ta", "Ta", "Ta", "N", "N", "N", "N", "N", "N", "N", "N", "N", "N", "Al", "Al", "Al", "Al", "Al", "Al", "Ru", "Ru", "Ru", "Ru", "Ru", "Ru", "Al", "Al", "Al", "Al", "Al", "Al", "Ru", "Ru", "Ru", "Ru", "Ru", "Ru", "Al", "Al", "Al", "Al", "Al", "Al", "Ru", "Ru", "Ru", "Ru", "Ru", "Ru", "Al", "Al", "Al", "Al", "Al", "Al", "Ru", "Ru", "Ru", "Ru", "Ru", "Ru"], "positions_angstrom": [[-10.25, -7.615, 5.5], [-8.785, -10.152, 5.5], [-8.785, -5.078, 5.5], [-7.32, -7.615, 5.5], [-7.32, -2.54, 5.5], [-5.855, -5.078, 5.5], [-5.855, -0.003, 5.5], [-4.39, -2.54, 5.5], [-4.39, 2.534, 5.5], [-2.925, -0.003, 5.5], [-8.79, -8.457, 6.962], [-7.325, -10.994, 6.962], [-7.325, -5.92, 6.962], [-5.86, -8.457, 6.962], [-5.86, -3.382, 6.962], [-4.395, -5.92, 6.962], [-4.395, -0.845, 6.962], [-2.93, -3.382, 6.962], [-10.255, -10.994, 6.962], [-1.465, -0.845, 6.962], [-5.86, -10.149, 8.377], [-8.79, -10.149, 8.377], [-4.395, -7.612, 8.377], [-7.325, -7.612, 8.377], [-2.93, -5.075, 8.377], [-5.86, -5.075, 8.377], [-1.465, -2.537, 8.377], [-4.395, -2.537, 8.377], [0.0, 0.0, 8.377], [-2.93, 0.0, 8.377], [-8.785, -8.467, 9.793], [-7.308, -11.003, 9.802], [-7.334, -5.913, 9.808], [-5.864, -8.458, 9.8], [-5.873, -3.379, 9.808], [-4.408, -5.918, 9.805], [-4.399, -0.852, 9.788], [-2.942, -3.374, 9.805], [-2.914, 1.702, 9.795], [-1.449, -0.859, 9.787], [-10.24, -7.61, 11.284], [-8.752, -10.194, 11.277], [-8.819, -5.084, 11.255], [-7.336, -7.592, 11.276], [-7.359, -2.523, 11.27], [-5.887, -5.064, 11.296], [-5.856, -0.014, 11.296], [-4.43, -2.532, 11.283], [-11.691, -10.17, 11.278], [-2.894, 0.014, 11.217], [-8.775, -8.506, 12.436], [-7.266, -11.051, 12.554], [-7.383, -5.866, 12.565], [-5.879, -8.412, 12.565], [-5.945, -3.354, 12.601], [-4.417, -5.9, 12.564], [-4.267, -0.807, 12.471], [-2.969, -3.38, 12.506], [-2.868, 1.644, 12.621], [-1.485, -0.84, 12.454], [-2.855, -2.783, 14.292], [-3.215, 0.28, 14.09], [-6.981, -3.213, 14.271], [-6.586, -9.062, 14.259], [-6.704, -6.128, 14.314], [-10.796, -9.466, 14.125], [-5.024, -1.489, 14.156], [-1.035, -0.989, 14.357], [-4.783, -4.471, 14.053], [-8.772, -7.799, 14.187], [-4.526, -7.468, 14.055], [-8.598, -10.71, 14.179], [-4.938, -2.948, 16.354], [-5.206, -0.057, 16.367], [-4.692, -5.927, 16.315], [-8.629, -9.29, 16.319], [-8.854, -6.294, 16.382], [-8.399, -12.155, 16.362], [-2.974, -1.23, 16.264], [-10.635, -10.961, 16.223], [-2.769, -4.246, 16.263], [-6.665, -7.592, 16.267], [-6.883, -4.646, 16.275], [-6.413, -10.545, 16.245], [-2.888, -2.732, 18.407], [-3.132, 0.228, 18.407], [-7.039, -3.155, 18.407], [-6.55, -9.076, 18.407], [-6.794, -6.116, 18.407], [-10.701, -9.499, 18.407], [-5.085, -1.464, 18.407], [-0.935, -1.041, 18.407], [-4.841, -4.424, 18.407], [-8.748, -7.807, 18.407], [-4.597, -7.384, 18.407], [-8.504, -10.767, 18.407], [-4.963, -2.944, 20.512], [-5.208, 0.016, 20.512], [-4.719, -5.904, 20.512], [-8.626, -9.287, 20.512], [-8.87, -6.327, 20.512], [-8.382, -12.247, 20.512], [-3.01, -1.252, 20.512], [-10.579, -10.979, 20.512], [-2.766, -4.212, 20.512], [-6.672, -7.596, 20.512], [-6.917, -4.635, 20.512], [-6.428, -10.556, 20.512]]}, "notes_on_the_results": {"warnings": ["The ceramic's top, from which the height is taken, is at its highest N, and 0.24 Å above the bare face's. Of the atoms in its outer 1 Å, 7 of 10 N have risen by 0.12 to 0.24 Å. The rest have kept their heights within 0.1 Å.", "By PET-MAD's energies of known phases, these two would react, by 0.18 eV an atom. This is their contact before any new phase has grown."]}, "run_times": ["search of a film's placings with PET-MAD (108 atoms): 51 s on 16 vCPUs (AMD EPYC).", "r²SCAN+rVV10 relaxation of a slab, 5 runs (48 to 108 atoms): 66 to 457 s each on 16 vCPUs (Intel Xeon)."]}